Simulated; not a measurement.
{"formula": "KNaMoO2F4", "space_group": "P4/nmm", "property": "Bader charges", "method": {"name": "r²SCAN, with Bader's analysis of the density", "program": "our DFT code", "known_error": "In our tests on over 100 crystals, our DFT code's and VASP's mean charges of an element differed by 0.01 e in the median, and by about 0.3 e at most, in perchlorates, where our DFT code's match a calculation with all the electrons."}, "notes": ["Sites are numbered by element in the order of the structure's list, and are given only where an element's atoms differ by 0.05 e or more.", "A Bader charge is not an oxidation state: in a salt it's usually smaller, and in an alloy it also counts how the atoms share the space.", "Our own script averages the atoms' charges, and gives any maximum of the density on a bond between two like atoms of a non-metal or metalloid to those atoms.", "The remaining notes are on the crystal's structure and ground state.", "The gap in r²SCAN is typically 20 to 30% too narrow, by our tests."], "structure": {"origin_choice": 2, "cell": {"a": 5.953, "c": 8.307}, "sites": [["K", "2a", 0.75, 0.25, 0], ["Na", "2c", 0.25, 0.25, 0.2755], ["Mo", "2c", 0.25, 0.25, 0.7593], ["O", "2c", 0.25, 0.25, 0.5489], ["O", "2c", 0.25, 0.25, 0.9789], ["F", "8j", 0.0206, 0.0206, 0.7673]], "relaxed_in": "r²SCAN", "starting_structure": "a calculated one from the Materials Project"}, "values": {"mean_charges_e": {"K": 0.9, "Na": 0.91, "Mo": 2.99, "O": -1.0, "F": -0.7}, "charges_of_unlike_sites_e": {"O1": -0.91, "O2": -1.08}, "mean_basin_volumes_Å3": {"K": 18.3, "Na": 8.4, "Mo": 8.4, "O": 17.9, "F": 15.6}}, "ground_state": {"method": "r²SCAN", "program": "our DFT code", "energy_above_hull_meV_per_atom": 158, "magnetic_order": "none"}, "notes_on_the_results": {"notes": ["The basins leave out 9% of the cell, where the density is under 0.001 electrons per bohr³."]}, "run_times": {"this_property": ["Our DFT code, r²SCAN single point with Bader charges (18 atoms, 150 k-points): 21 s on 4 vCPUs (AMD EPYC)."]}}